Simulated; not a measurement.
{"formula": "Nb6Fe7", "space_group": "R-3m", "property": "orbital make-up of the electronic states", "method": {"name": "r²SCAN, with Löwdin's projections of the states", "program": "our DFT code", "known_error": "In our tests on 61 crystals, our DFT code and VASP agreed within 0.05 eV on a centre and 1 point on a share nine times in ten, but another choice of orbitals often changes a share by 10 to 60% of itself, and typically moves a centre by 0.1 eV, or by 0.3 for an early metal's d and 0.7 for a metal's p."}, "notes": ["Our DFT code projects the states on free atoms' orbitals, made orthogonal by Löwdin's method, and our own script averages over energy, so counts and shares are approximate.", "A shell's centre is the mean energy of the middle 80% of its filled states, over all its element's atoms, and its marks are the means around their 10% and 90% points. Its count includes its share of the bonds, so a formally empty shell has one too.", "Energies are from the Fermi level, and states are counted down to −12 eV, or −17 for Nb 4d. A shell may have gaps between its marks, so its centre is a mean and needn't be a level. Weight in a distant band can pull a mark far out, and the centre too.", "Densities of states are of both spins, and are converged to about 5%, except beside narrow peaks and in dips. Those at the Fermi level are averaged over about 0.1 eV, so beside a steep edge they take in its tail.", "The rest of the states lies in shells that aren't named, such as most elements' outer s, or in no orbital, as between the atoms. Most metals' empty p shells aren't projected on, so their neighbours' counts and shares take in part of that weight.", "The remaining notes are on the crystal's structure and ground state.", "r²SCAN can give a metal moments that are too large, or that the real one lacks, and can choose the wrong order."], "structure": {"cell": {"a": 4.924, "c": 26.892}, "sites": [["Nb", "6c", 0, 0, 0.1683], ["Nb", "6c", 0, 0, 0.3491], ["Nb", "6c", 0, 0, 0.4528], ["Fe", "3a", 0, 0, 0], ["Fe", "18h", 0.1673, 0.8327, 0.9252]], "relaxed_in": "r²SCAN", "starting_structure": "a calculated one from the Materials Project"}, "values": {"filled_shells": {"Nb 4d": {"electrons_per_atom": 4.3, "centre_eV": -2.14, "lower_mark_eV": -4.3, "upper_mark_eV": -0.4}, "Fe 3d": {"electrons_per_atom": 6.7, "centre_eV": -2.58, "lower_mark_eV": -4.3, "upper_mark_eV": -0.9}}, "states_at_the_fermi_level_per_eV_per_atom": 0.8, "mean_states_per_eV_per_atom_in_ranges_from_the_fermi_level": {"−1.5 to 0 eV": 1.18, "−0.3 to 0 eV": 0.85, "0 to 0.3 eV": 0.75, "0 to 1.5 eV": 0.94}, "shares_at_the_fermi_level_percent": {"Nb 4d": 52, "Fe 3d": 37, "the rest": 12}, "states_at_the_fermi_level_per_eV_per_atom_of_its_element": {"Nb 4d": 0.9, "Fe 3d": 0.54}}, "ground_state": {"method": "r²SCAN", "program": "our DFT code", "energy_above_hull_meV_per_atom": 0, "magnetic_order": "antiferromagnetic"}, "notes_on_the_results": {"notes": ["Within 1.5 eV of the Fermi level the density of states, per eV and atom and averaged over about 0.1 eV, is highest (1.76) at −1.30 eV. Within 1.5 eV of the Fermi level it is lowest (0.72) at +0.15 eV."]}, "run_times": {"this_property": ["Our DFT code, r²SCAN single point with density of states (26 atoms, 8×8×8 k-mesh, 16×16×16 k-mesh for the density of states, spin-polarised): 9.0 min on 16 vCPUs (AMD EPYC)."]}}